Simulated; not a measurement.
{"formula": "ThRu", "space_group": "Cmcm", "property": "phonon-limited electrical resistivity", "method": {"name": "Harmonic phonons and their coupling to the electrons by linear response in r²SCAN, without spin–orbit coupling, and then the Boltzmann equation, whose result our own script scales to the converged plasma energy", "program": "dft", "known_error": "In our tests it gave 0.35 to 1.6 times the measured resistivities of 37 compounds, and typically 0.85 times."}, "notes": ["The mesh of phonons stands for a supercell 16 Å wide. The electrons' smearing of 0.4 eV, with which the phonons were calculated, can hide a weak charge-density wave. For the sums over the Fermi surface, the phonons and their coupling were interpolated onto a much denser mesh.", "The resistivity that is given without an axis is the inverse of the conductivity's mean over directions, the mean free path is a mean too, and the plasma energy a root mean square.", "Spin–orbit coupling is left out, which may matter with Th.", "In our tests on 20 superconductors, λ in r²SCAN was typically 1.5 times the value inferred from experiment."], "values": {"resistivity_300K_microohm_cm": 29, "resistivity_by_axis_300K_microohm_cm": {"a": 23, "b": 77, "c": 21}, "resistivity_rise_300K_percent_per_K": 0.34, "resistivity_77K_microohm_cm": 6.0, "resistivity_of_8nm_wire_along_best_of_three_axes_300K_microohm_cm": 34, "current_weighted_mean_free_path_300K_nm": 5.7, "drude_lifetime_300K_fs": 9.3, "electronic_thermal_conductivity_by_wiedemann_franz_300K_W_per_m_K": 25, "plasma_energy_eV": 4.3, "plasma_energy_by_axis_eV": {"a": 4.8, "b": 2.6, "c": 4.9}, "root_mean_square_fermi_speed_1e6_m_per_s": 0.52, "states_of_both_spins_at_fermi_level_per_eV_per_atom": 0.57, "electron_phonon_coupling_lambda": 0.46, "transport_electron_phonon_coupling": 0.45, "phonon_energy_below_which_half_of_the_transport_coupling_lies_meV": 11, "phonon_energy_below_which_half_of_the_resistivity_at_77K_lies_meV": 9.7}, "structure": {"cell": {"a": 3.852, "b": 11.773, "c": 3.936}, "sites": [["Th", "4c", 0, 0.136, 0.25], ["Ru", "4c", 0, 0.4073, 0.25]], "relaxed_in": "r²SCAN", "starting_structure": "a calculated one from the Materials Project"}, "ground_state": {"method": "r²SCAN", "program": "dft", "energy_above_hull_meV_per_atom": 0, "magnetic_order": "none"}, "notes_on_the_results": {"notes": ["In μΩ cm, the resistivity is 1207 times the transport coupling, λ_tr, over the square of the plasma energy in eV, times 0.98 for how fully 300 K excites the phonons, and times 0.97 for the rest: the current favours the states that scatter least, and the bands change within kT of the Fermi level. The rise with temperature and the value at 77 K are by Ziman's formula, which at 77 K lay 10 to 80% above the full Boltzmann equation in our tests.", "The wire is a square one along c, the best of three directions at right angles, whose walls scatter every electron diffusely. Wires in other directions may differ: in our two tests on cubic metals, they gave up to 7% more in NiAl, and about twice as much in ReO₃.", "The mean free path isn't scaled to the converged plasma energy, and its convergence with the mesh for the Fermi surface wasn't checked. With an eighth of the points on the mesh for the Fermi surface, the resistivity comes out within 1%, and the wire's differs by under 1%. The full mesh's density of states is within 3% of the converged one. There were 2 runs, in which the phonons' mesh, the k-points and the Fermi surface's mesh stood for supercells of the following widths. At 11, 34 and 90 Å, the softest phonons depended much on their interpolation, and λ was 0.46. The run at 16, 33 and 99 Å gave this result. At q = (0, 0, 0.5), q = (0, 1, 0.5) and q = (0.5, 0.5, 0) in the reciprocal axes of the cell that is given, where a distortion would double the primitive cell, the phonons are merely interpolated, so an instability there could be missed. Plainly interpolated, some phonons would be imaginary, and only their correction on a finer mesh of k-points makes them real, so λ is rougher than usual."]}, "run_times": {"this_property": ["r²SCAN single point (4 atoms, 120 k-points): 5 s on 4 vCPUs (Intel Xeon 6975P-C).", "r²SCAN relaxation, 2 runs (4 atoms, 4 steps): 8 s (400 k-points) and 23 s (2,304 k-points) on 4 vCPUs.", "r²SCAN DFPT electron–phonon coupling with its ground state, Boltzmann resistivity and Eliashberg equations (4 atoms, 405 k-points, 15-point q-mesh, 7,680-point fine k- and q-mesh): 36 min on 16 vCPUs (Intel Xeon).", "r²SCAN DFPT electron–phonon coupling with its ground state, Boltzmann resistivity and Eliashberg equations (4 atoms, 288 k-points, 36-point q-mesh, 7,776-point fine k- and q-mesh): 8.4 min on 60 vCPUs (Intel Xeon).", "Together these used 18 vCPU-hours."]}}